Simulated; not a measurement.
{"formula": "La6RuGe2", "space_group": "P-62m", "property": "relaxed structure and formation energy", "method": {"name": "r²SCAN", "program": "dft", "known_error": "On alloys and other crystals with few anions or none in our tests, it missed measured formation enthalpies by 0.05 eV per atom and volumes by 1.5% on average. Its competing phases and elements may have used any of our builds. Put on one zero, their energies agreed within 0.13 meV per atom in nine of ten, but about one magnetic run in fifty ended in another state."}, "notes": ["A learned potential took the relaxation's first steps, and DFT finished it. No distortion of lower symmetry was looked for, except any that an order of spins or orbitals brings, so the crystal may be unstable against one.", "The hull is built from a list of measured and predicted phases of these elements, in the same method. Most of those were relaxed by a learned potential and then loosely by DFT, which in a few left the potential's cell as it was.", "In our tests the cohesive energies of 22 transition metals missed by 0.4 eV per atom on average, and a compound carries its elements' errors in proportion.", "The states at the Fermi level are averaged over about 0.1 eV.", "A label such as La1 counts that element's sites, in the structure's order.", "The formation energy is relative to double hcp La, hcp Ru and diamond Ge.", "Our list of phases has no other structure of this formula, so none was compared."], "structure": {"cell": {"a": 8.101, "c": 4.518}, "sites": [["La", "3f", 0.4325, 0, 0], ["La", "3g", 0.765, 0, 0.5], ["Ru", "1a", 0, 0, 0], ["Ge", "2d", "1/3", "2/3", 0.5]], "relaxed_in": "r²SCAN", "before_relaxation": {"source": "a calculated one from the Alexandria database", "space_group": "P-62m", "cell": {"a": 8.148, "c": 4.475}, "sites": [["La", "3f", 0.4258, 0, 0], ["La", "3g", 0.7607, 0, 0.5], ["Ru", "1a", 0, 0, 0], ["Ge", "2d", "1/3", "2/3", 0.5]]}}, "values": {"formation_energy_eV_per_atom": -0.59, "energy_above_hull_meV_per_atom": 57, "cohesive_energy_eV_per_atom": 4.77, "band_gap_eV": 0.0, "states_at_fermi_level_per_eV_per_atom": 0.77, "unenhanced_sommerfeld_coefficient_mJ_per_K2_per_mol_of_atoms": 1.82, "density_g_per_cm3": 6.98, "volume_Å3_per_atom": 28.53, "magnetic_order": "none", "dimensions_of_bonding": 3, "is_polar": false, "nearest_neighbours_Å": {"La–Ru": 2.95, "La–Ge": 3.17}, "neighbours": {"La1": "4 Ge at 3.30 Å, 1 Ru at 3.50 Å and 6 La (2 at 3.52 and 4 at 3.79 Å)", "La2": "2 Ru at 2.95 Å, 2 Ge at 3.17 Å and 8 La (2 at 3.30, 2 at 3.52 and 4 at 3.79 Å)", "Ru": "9 La (6 at 2.95 and 3 at 3.50 Å)", "Ge": "9 La (3 at 3.17 and 6 at 3.30 Å) [tricapped trigonal prism]"}, "lowest_mixture_of_other_formulas": [{"formula": "La5RuGe2", "space_group": "Pnma", "share_of_atoms": 0.646, "formation_energy_eV_per_atom": -0.726, "structure_is_by_analogy": true}, {"formula": "La7Ge3", "space_group": "P6_3mc", "share_of_atoms": 0.202, "formation_energy_eV_per_atom": -0.696, "structure_is_from": "Alexandria"}, {"formula": "La4Ru", "space_group": "I4_1/amd", "share_of_atoms": 0.151, "formation_energy_eV_per_atom": -0.244, "structure_is_from": "Alexandria"}], "energy_above_that_mixture_meV_per_atom": 57}, "notes_on_the_results": {"notes": ["The relaxed crystal is itself among the listed phases, one from Alexandria.", "No lower state came from starting with parallel or opposed spins. The first, coarse run had moments, which died in the relaxation."]}, "run_times": {"relaxation_and_ground_state": ["The learned potential PET-MAD, first guess at the structure, which DFT may not use (9 atoms): 13 s on 4 vCPUs (AMD EPYC).", "r²SCAN single point, 9 runs (9 atoms): from 12 s (200 k-points, light settings) to 60 s (200 k-points, spin-polarised, light settings) on 4 vCPUs (AMD EPYC), summing to 4.6 min.", "r²SCAN single point, 4 runs (18 atoms, spin-polarised, light settings): from 34 s (100 k-points) to 69 s (180 k-points) on 16 vCPUs (AMD EPYC), summing to 3.4 min.", "r²SCAN relaxation, 2 runs (9 atoms, 225 k-points, spin-polarised, 6 steps): 24 to 30 s each on 16 vCPUs (AMD EPYC).", "r²SCAN single point with band energies (9 atoms, 225 k-points, bands at 98 k-points): 17 s on 16 vCPUs (AMD EPYC).", "Together these used 92 vCPU-minutes."]}}